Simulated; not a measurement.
{"formula": "Y2ZrAg", "space_group": "P4/mmm", "property": "magnetic moments under pressure", "method": {"name": "r²SCAN, from cells of slightly less and more volume with the shape and atoms relaxed, at 0 K", "program": "dft", "known_error": "In our tests of r²SCAN on three strongly magnetic metals, the net moment's fall with pressure was within 12% of the measured one in two of them, but three times too small in YFe₂, and in 29 crystals whose d ln m/d ln V was 1 or more, another meta-GGA found no magnetic order in half, and typically differed by a factor of two in the rest."}, "caution": "The crystal's structure or ground state is in some doubt; see the notes after the results.", "structure": {"cell": {"a": 3.455, "c": 8.599}, "sites": [["Y", "2g", 0, 0, 0.2687], ["Zr", "1c", 0.5, 0.5, 0], ["Ag", "1d", 0.5, 0.5, 0.5]], "relaxed_in": "r²SCAN", "starting_structure": "a calculated one from the Alexandria database"}, "values": {"log_moment_slope_with_log_volume": 5.29, "hydrostatic_bulk_modulus_GPa": 63.8}, "ground_state": {"method": "r²SCAN", "program": "dft", "energy_above_hull_meV_per_atom": 82, "magnetic_order": "antiferromagnetic"}, "notes_on_the_results": {"notes": ["With 2% less and more volume (steps of 0.02 in ln V), and the shape and atoms relaxed, in the same magnetic order, the pressure changes by +1.32 and −1.23 GPa, which is a bulk modulus of 63.8 GPa. Each 1% of volume changes a by 0.36% and c by 0.27%.", "The integral of the spin density's size, which is 0.21 μB per atom, changes by −10.81% when squeezed and by +10.37% when stretched, so d ln m/d ln V is 5.29.", "The remaining notes are on the crystal's structure and ground state.", "DFT often gives a metal weak moments that the real one lacks, so this one's may not be real."]}, "run_times": {"this_property": ["r²SCAN relaxation in a fixed cell, 5 runs (8 atoms, 392 k-points, spin-polarised): from 6 s (1 step) to 28 s (3 steps) on 16 vCPUs, summing to 91 s."]}}